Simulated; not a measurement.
{"formula": "Mg2Ge", "space_group": "P4/nmm", "property": "optical response and colour of a metal", "method": {"name": "r²SCAN", "program": "dft", "known_error": "In our tests on 21 metals, its reflectance near 633 nm missed the measured one by 4 percentage points in the median, but by 19 to 28 in copper, TiN and AuAl₂, and in an earlier test by 38 in VN."}, "notes": ["The spectrum is that of independent particles, without local fields or spin–orbit coupling. The free electrons' damping isn't calculated, but taken as 0.1 eV. The transitions between bands are smeared by 0.1 eV, and their lifetimes, which would smooth peaks and dips, are left out.", "A reflectance is a flat surface's at normal incidence, and the colour is that of its mirror reflection in daylight. They and ε are means over polarisations. The film is free-standing and has that mean ε, and the sunlight is AM1.5G. The sphere is far smaller than the wavelength, and a value for a range is a mean over photon energy. The dip is the lowest clear local minimum from 390 to 750 nm, and its place is only rough.", "The lowest plasmon is taken as the first energy at which ε₁ rises through zero with an ε₂ under 2, or under 5 if that zero is sharp. The strongest peak of energy loss can lie far higher."], "values": {"unscreened_plasma_energy_of_free_electrons_eV": 4.03, "least_unscreened_plasma_energy_over_polarisations_eV": 2.89, "polarisation_of_plasmon_and_onset": "across c", "lowest_plasmon_eV": 1.0, "interband_onset_eV": null, "width_of_clear_window_above_plasmon_eV": 0.0, "reflectance_percent": {"450 nm": 64, "550 nm": 58, "633 nm": 53, "650 nm": 52}, "permittivity_at_633_nm": {"ε1": 30, "ε2": 21}, "dip_in_reflectance": {"wavelength_nm": 390, "reflectance_percent": 56}, "interband_ε2": {"0.5 eV": 3.6, "0.75 eV": 2.2, "1 eV": 1.5, "1.25 eV": 2.7, "1.5 eV": 4.8, "2 eV": 23, "3 eV": 20, "5 eV": 6.1}, "colour_CIELAB": {"L*": 81, "a*": -2, "b*": -5, "C*": 5}, "sunlight_absorbed_by_an_opaque_piece_percent": 50, "daylight_through_a_10_nm_film_percent": 11, "width_of_hyperbolic_range_eV": 0.14, "absorption_of_a_small_sphere_in_water_um2_per_um3": {"400 to 700 nm": 7.4, "700 to 1350 nm": 3.8}, "mean_interband_ε2_from_800_to_2500_nm": 2.6}, "structure": {"origin_choice": 2, "cell": {"a": 4.199, "c": 6.917}, "sites": [["Mg", "2a", 0.75, 0.25, 0], ["Mg", "2c", 0.25, 0.25, 0.3577], ["Ge", "2c", 0.25, 0.25, 0.7445]], "relaxed_in": "r²SCAN", "starting_structure": "a calculated one from the Alexandria database"}, "ground_state": {"method": "r²SCAN", "program": "dft", "energy_above_hull_meV_per_atom": 129, "magnetic_order": "none"}, "notes_on_the_results": {"notes": ["The free electrons' plasma energy is 4.03 eV (4.5 across c and 2.9 along c). The plasmon is given for light polarised across c, where the crystal conducts best. With the transitions between bands, the lowest plasmon lies at 1.00 eV, where that polarisation's ε₁ rises through zero and ε₂, with the free electrons' part, is 3.8. With such a loss a zero counts only if its width is under a fifth of its energy, and this one's width is 0.15 eV, which depends on the assumed damping. By axis, the lowest plasmons are: 1.00 eV across c and 0.72 eV along c.", "Up to 8 eV, the mean ε₂ of the transitions between bands has a local peak of 40 at 2.4 eV. For light polarised across c, the ε₂ of the transitions between bands is already over 1 at 0.3 eV, the lowest energy that is looked at, so no onset is given. It is over 1 at the plasmon, so no clear window, in which it would stay under 1, opens there.", "Between 0.5 and 5 eV, a small sphere of it in water absorbs with its most prominent peak at 0.95 eV, where its cross-section for each volume is 16 μm² per μm³ and ε is −2.9 + 4.2i for the polarisation that absorbs most. By 5 eV that cross-section has risen further, to 58. The sphere's plasmon needs ε₁ near −3.5 and a small ε₂.", "From 0.78 eV to 0.92 eV the crystal is hyperbolic: ε₁ is negative for one polarisation and positive for another, and in both larger in size than ε₂. The loss matters least at 0.82 eV, where ε is −11 + 5.9i across c and 5.0 + 2.6i along c. Its lower end is set by the positive ε₁, and just beyond it ε is 2.8 + 3.1i along c. Its upper end is set by the negative ε₁, and just beyond it ε is −4.0 + 4.4i across c.", "The remaining notes are on the crystal's structure and ground state.", "The crystal lies 129 meV per atom above another structure of this formula, a measured one (COD 9009014) in space group Fm-3m."]}, "run_times": {"this_property": ["r²SCAN single point with independent-particle optics (6 atoms, 512 k-points, 72 bands, k·p interpolation between the k-points): 53 s on 4 vCPUs (AMD EPYC)."]}}